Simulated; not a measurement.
{"material": "Tl(0001) on MoSi₂(110) (molybdenum disilicide structure)", "family": "metal films on silicides and a germanide", "design": {"metal": "Tl(0001)", "substrate": "MoSi2(110)"}, "interface": "Tl(0001) on MoSi₂(110) (molybdenum disilicide structure)", "metal_structure": "hcp", "model": "A clean film on a clean face, at 0 K. It is strained to a common cell with at least six of its atoms to a layer, and never to a smaller one or a multiple of that, even where the two lattices match, so it usually meets the face at many different sites. The work of adhesion is the work to part them, or twice the metal's surface energy if that is less. The contact angle follows from it by the Young–Dupré equation.", "method": "r²SCAN+rVV10 with PAW at 450 eV, in the DFT code. The learned potential PET-MAD searched for the face's reconstruction and the film's placing, and DFT relaxed the lowest that it found, with the ceramic's lower half held and the film's outer layers rigid. There is no dipole correction. Each material's crystal and surface energy, and an insulator's band edges, were calculated once beforehand, and aren't among this design's timed runs.", "check_against_measurements": {"summary": "No measurement of wetting was found for these crystals, so the values are unchecked. On insulating oxides and halides, the same method's changes were 0.73 J/m² off, against 0.84 for predicting none.", "properties": {}}, "work_of_adhesion_J_per_m2": 0.94, "work_to_part_J_per_m2": 1.34, "work_to_part_before_sides_relax_J_per_m2": 1.47, "work_to_part_by_PET_MAD_J_per_m2": 1.23, "given_back_as_sides_relax_J_per_m2": {"film": 0.11, "ceramic": 0.02}, "contact_angle_degrees": 0, "metal_surface_energy_J_per_m2": 0.47, "ceramic_surface_energy_mean_of_both_faces_J_per_m2": 2.56, "first_layer_above_highest_ceramic_atom_angstrom": 2.69, "first_layer_to_nearest_ceramic_atom": {"Tl–Mo": {"least_angstrom": 2.88, "mean_angstrom": 3.19, "film_atoms": 7, "film_atoms_near_the_least": 4, "near_means_within_angstrom": 0.35}, "Tl–Si": {"least_angstrom": 2.8, "mean_angstrom": 3.03, "film_atoms": 7, "film_atoms_near_the_least": 6, "near_means_within_angstrom": 0.35}}, "in_the_top_angstrom_of_a_cell_of_the_bare_face": "2 Si and 1 Mo", "area_angstrom2": 70.6, "film_principal_strains": [-0.0205, -0.0229], "angle_as_laid_between_film_shortest_in_plane_bond_and_face_shortest_repeat_degrees": 19.1, "k_mesh": [3, 3, 1], "crystals": ["MoSi₂ is indexed in I4/mmm, with a = 3.197 Å, c = 7.811 Å, as DFT relaxed it. It started from the Crystallography Open Database's entry 1010282, which PET-MAD relaxed first."], "structure_relaxed_by_PET_MAD": {"cell_angstrom": [[9.025, 0.0, 0.0], [4.496, 7.826, 0.0], [0.0, 0.0, 29.155]], "elements": ["Mo", "Mo", "Mo", "Mo", "Si", "Si", "Si", "Si", "Si", "Si", "Si", "Si", "Mo", "Mo", "Mo", "Mo", "Si", "Si", "Si", "Si", "Si", "Si", "Si", "Si", "Mo", "Mo", "Mo", "Mo", "Si", "Si", "Si", "Si", "Si", "Si", "Si", "Si", "Mo", "Mo", "Mo", "Mo", "Si", "Si", "Si", "Si", "Si", "Si", "Si", "Si", "Tl", "Tl", "Tl", "Tl", "Tl", "Tl", "Tl", "Tl", "Tl", "Tl", "Tl", "Tl", "Tl", "Tl", "Tl", "Tl", "Tl", "Tl", "Tl", "Tl", "Tl", "Tl", "Tl", "Tl", "Tl", "Tl", "Tl", "Tl"], "positions_angstrom": [[3.382, 1.956, 5.577], [5.63, 5.869, 5.577], [7.895, 1.956, 5.577], [10.143, 5.869, 5.577], [5.65, 3.269, 5.5], [7.898, 7.182, 5.5], [10.162, 3.269, 5.5], [12.411, 7.182, 5.5], [1.112, 0.644, 5.5], [3.36, 4.557, 5.5], [5.624, 0.644, 5.5], [7.873, 4.557, 5.5], [0.0, 0.0, 7.746], [2.248, 3.913, 7.746], [4.513, 0.0, 7.746], [6.761, 3.913, 7.746], [2.266, 1.312, 7.746], [4.515, 5.224, 7.746], [6.779, 1.312, 7.746], [9.027, 5.224, 7.746], [4.494, 2.601, 7.746], [6.742, 6.514, 7.746], [9.007, 2.601, 7.746], [11.255, 6.514, 7.746], [3.382, 1.954, 9.998], [5.626, 5.876, 10.004], [7.89, 1.953, 10.01], [10.139, 5.868, 10.001], [5.657, 3.273, 10.011], [7.898, 7.183, 10.024], [10.158, 3.267, 10.004], [12.405, 7.185, 10.018], [1.11, 0.645, 10.024], [3.363, 4.556, 9.996], [5.624, 0.642, 10.02], [7.871, 4.56, 10.025], [4.49, 7.827, 12.231], [2.256, 3.899, 12.187], [9.01, 7.822, 12.231], [6.762, 3.915, 12.226], [2.275, 1.312, 12.244], [4.494, 5.224, 12.2], [6.774, 1.314, 12.243], [9.044, 5.207, 12.24], [4.505, 2.614, 12.202], [6.733, 6.523, 12.247], [9.026, 2.602, 12.225], [11.255, 6.493, 12.232], [11.571, 7.403, 15.0], [14.764, 8.497, 15.046], [15.425, 11.894, 15.051], [17.931, 9.613, 14.946], [14.216, 5.12, 14.966], [21.233, 10.68, 14.926], [17.379, 6.258, 14.969], [10.006, 6.769, 18.036], [13.226, 7.886, 18.11], [13.835, 11.226, 17.88], [16.423, 9.01, 17.977], [17.061, 12.363, 17.984], [19.651, 10.124, 17.955], [15.808, 5.657, 18.007], [11.43, 8.364, 20.897], [14.65, 9.482, 20.897], [15.288, 12.836, 20.897], [17.871, 10.6, 20.897], [14.013, 6.128, 20.897], [21.092, 11.718, 20.897], [17.234, 7.246, 20.897], [10.143, 6.874, 23.655], [13.364, 7.992, 23.655], [14.002, 11.345, 23.655], [16.585, 9.11, 23.655], [17.223, 12.463, 23.655], [19.806, 10.227, 23.655], [15.948, 5.756, 23.655]]}, "structure_relaxed_by_DFT": {"cell_angstrom": [[9.025, 0.0, 0.0], [4.496, 7.826, 0.0], [0.0, 0.0, 29.155]], "elements": ["Mo", "Mo", "Mo", "Mo", "Si", "Si", "Si", "Si", "Si", "Si", "Si", "Si", "Mo", "Mo", "Mo", "Mo", "Si", "Si", "Si", "Si", "Si", "Si", "Si", "Si", "Mo", "Mo", "Mo", "Mo", "Si", "Si", "Si", "Si", "Si", "Si", "Si", "Si", "Mo", "Mo", "Mo", "Mo", "Si", "Si", "Si", "Si", "Si", "Si", "Si", "Si", "Tl", "Tl", "Tl", "Tl", "Tl", "Tl", "Tl", "Tl", "Tl", "Tl", "Tl", "Tl", "Tl", "Tl", "Tl", "Tl", "Tl", "Tl", "Tl", "Tl", "Tl", "Tl", "Tl", "Tl", "Tl", "Tl", "Tl", "Tl"], "positions_angstrom": [[3.382, 1.956, 5.577], [5.63, 5.869, 5.577], [7.895, 1.956, 5.577], [10.143, 5.869, 5.577], [5.65, 3.269, 5.5], [7.898, 7.182, 5.5], [10.162, 3.269, 5.5], [12.411, 7.182, 5.5], [1.112, 0.644, 5.5], [3.36, 4.557, 5.5], [5.624, 0.644, 5.5], [7.873, 4.557, 5.5], [0.0, 0.0, 7.746], [2.248, 3.913, 7.746], [4.513, 0.0, 7.746], [6.761, 3.913, 7.746], [2.266, 1.312, 7.746], [4.515, 5.224, 7.746], [6.779, 1.312, 7.746], [9.027, 5.224, 7.746], [4.494, 2.601, 7.746], [6.742, 6.514, 7.746], [9.007, 2.601, 7.746], [11.255, 6.514, 7.746], [3.386, 1.947, 9.988], [5.626, 5.874, 9.997], [7.896, 1.953, 9.99], [10.142, 5.871, 9.983], [5.653, 3.265, 10.02], [7.894, 7.177, 10.042], [10.155, 3.26, 10.008], [12.404, 7.183, 10.038], [1.118, 0.644, 10.048], [3.369, 4.558, 10.003], [5.63, 0.641, 10.03], [7.879, 4.562, 10.026], [4.485, 7.834, 12.252], [2.252, 3.9, 12.158], [9.014, 7.816, 12.228], [6.775, 3.921, 12.204], [2.285, 1.32, 12.28], [4.496, 5.221, 12.238], [6.774, 1.322, 12.26], [9.044, 5.206, 12.244], [4.504, 2.62, 12.229], [6.738, 6.514, 12.288], [9.027, 2.598, 12.244], [11.251, 6.484, 12.259], [11.483, 7.477, 15.007], [14.658, 8.532, 15.028], [15.365, 11.886, 15.007], [17.856, 9.614, 14.94], [14.178, 5.212, 14.964], [21.118, 10.747, 14.928], [17.325, 6.321, 14.98], [10.012, 6.837, 17.929], [13.256, 7.882, 18.011], [13.909, 11.249, 17.752], [16.467, 8.99, 17.816], [17.069, 12.394, 17.885], [19.68, 10.171, 17.848], [15.851, 5.626, 17.877], [11.392, 8.356, 20.64], [14.613, 9.474, 20.64], [15.251, 12.828, 20.64], [17.834, 10.592, 20.64], [13.976, 6.12, 20.64], [21.055, 11.71, 20.64], [17.197, 7.238, 20.64], [10.106, 6.866, 23.398], [13.327, 7.984, 23.398], [13.965, 11.337, 23.398], [16.548, 9.102, 23.398], [17.186, 12.455, 23.398], [19.769, 10.219, 23.398], [15.91, 5.748, 23.398]]}, "work_of_adhesion_is_capped": "The calculated work to part is larger than the metal's own work of cohesion, so the work of adhesion is the latter. The work to part is the interface's, and a margin of under about 0.1 J/m² doesn't settle which would break first.", "run_times": ["search of a film's placings with PET-MAD (76 atoms): 31 s on 16 vCPUs (AMD EPYC).", "r²SCAN+rVV10 relaxation of a slab, 5 runs (28 to 76 atoms): 35 to 137 s each on 16 vCPUs (AMD EPYC)."]}